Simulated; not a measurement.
{"material": "amorphous Hf₈₆Zr₁₄ oxynitride with 20% N", "family": "amorphous high-κ oxides", "design": {"base": "Hf", "second": "Zr", "second_percent": 14, "third": null, "third_percent": 0, "fourth": null, "fourth_percent": 0, "nitrogen": 20}, "nominal_atomic_percent": {"Hf": 30.52, "N": 12.9, "O": 51.61, "Zr": 4.97}, "method": "One cell of this glass, which learned potentials quenched from the melt and DFT then relaxed. One cell's values scatter about the glass's. Springs kept the hot anions from pairing. So fast a quench leaves more disorder than a real glass has, and the composition may really crystallise or unmix. VASP then calculated the cells in r²SCAN+rVV10 at one k-point, without spin. A cell counts as relaxed if no force is over 0.15 eV/Å. A learned potential proposes how the ions follow a strain or a field, and directions in which it slides are pinned. That can leave one cell's modulus a fifth too high. The moduli are Voigt's averages, an upper bound. Neighbours are counted within 1.32 times the cation's usual distance to its three nearest anions, and their means are over the cations. The mean bond length averages each kind of bond's median. The formation energy is from the elements' crystals and molecules, whose runs had their own cutoff and k-meshes, with no correction. The electrons' responses are plain r²SCAN's. The spectrum is of independent electrons on a finer mesh, with the empty bands raised by HSE06's shift. Tauc's line is fitted where α is 30,000 to 200,000 per cm, and no gap is given where it ends well below the cells' lowest transitions. The index is at 633 nm, from ε∞ in a finite field, with that spectrum's dispersion.", "check_against_measurements": {"summary": "Against measurements on dense films and bulk glasses of oxides and oxynitrides, this method's mean error, and its root-mean-square error in a change, were: density 1% low and 5% (45 cases); Young's modulus 18% low and 21% (29 cases); index 1% high and 3% (34 cases); dielectric constant κ 3% low and 37% (76 cases); Tauc gap 13% low and 23% (31 cases, and 1 with no value). Over amorphous materials of all sorts, they were 1% high and 2% for 50 bond lengths, and 1% high and 13% for 53 coordination numbers. No formation energy or thermal conductivity was compared.", "properties": {"density": {"bar": "met", "least_change_taken_as_resolved": "12%"}, "Young's modulus": {"bar": "missed, with an error in a change of 21% (23% among films), against a bar of 11% and 64% for predicting no change", "least_change_taken_as_resolved": "26%"}, "refractive index": {"bar": "missed, with an error in a change of 4.1% among films, against a bar of 3.5% and 19% for predicting no change", "least_change_taken_as_resolved": "7%"}, "dielectric constant κ": {"bar": "missed, with an error in a change of 37% (45% among films), against a bar of 15% and 90% for predicting no change", "least_change_taken_as_resolved": "57%"}, "Tauc gap": {"bar": "missed, with an error in a change of 23%, against a bar of 9% and 39% for predicting no change", "least_change_taken_as_resolved": "26%"}, "mean bond length": {"bar": "missed, with an error in a change of 2.7% among films, against a bar of 2% and 22% for predicting no change", "least_change_taken_as_resolved": "4%"}, "mean coordination number": {"bar": "missed, with an error in a change of 13% (15% among films), against a bar of 10% and 69% for predicting no change", "least_change_taken_as_resolved": "17%"}}}, "atoms_in_the_cell": {"Hf": 29, "N": 12, "O": 50, "Zr": 5}, "density_g_per_cm3": 8.785, "youngs_modulus_gpa": 140.868, "mean_coordination": 6.059, "mean_bond_length_angstrom": 2.119, "formation_energy_ev_per_atom": -3.253, "static_dielectric_constant": 24.833, "refractive_index": 2.23, "tauc_gap_ev": 3.898, "bulk_modulus_gpa": 142.69, "shear_modulus_gpa": 52.741, "electronic_dielectric_constant": 4.755, "hse06_gap_between_levels_at_gamma_ev": 3.961, "failures": [], "structure_from_the_learned_potential": {"cubic_cell_side_angstrom": 10.782, "positions_angstrom": {"Hf": [[0.755, 0.216, 8.561], [9.849, 5.246, 6.41], [10.088, 9.321, 6.151], [5.503, 5.138, 0.627], [9.195, 1.89, 5.52], [4.528, 0.205, 4.591], [2.504, 9.032, 3.359], [10.382, 7.29, 8.85], [2.53, 5.689, 6.66], [3.715, 2.127, 2.341], [2.567, 8.995, 6.68], [0.146, 7.014, 3.866], [0.036, 10.135, 0.984], [0.582, 6.776, 0.954], [7.145, 3.797, 7.687], [8.291, 0.833, 2.329], [1.627, 2.79, 5.266], [5.161, 9.671, 1.462], [0.373, 3.588, 8.756], [7.928, 7.459, 1.593], [3.604, 1.789, 7.5], [6.567, 0.304, 7.774], [7.421, 7.695, 7.548], [4.786, 3.941, 5.036], [2.77, 5.24, 2.632], [5.038, 7.21, 4.276], [6.133, 1.861, 10.677], [3.438, 0.052, 9.952], [8.099, 4.407, 3.651]], "N": [[8.852, 9.606, 1.46], [1.693, 2.065, 8.552], [2.932, 3.626, 3.944], [3.16, 0.193, 3.0], [2.766, 10.486, 7.992], [4.062, 5.858, 5.427], [0.906, 8.601, 2.07], [7.404, 5.538, 1.079], [9.422, 7.212, 6.992], [3.872, 9.003, 5.121], [3.968, 9.063, 10.655], [4.962, 1.287, 9.001]], "O": [[1.136, 7.857, 10.062], [0.892, 5.819, 5.53], [9.462, 8.359, 4.456], [7.935, 2.368, 0.91], [10.041, 5.97, 10.421], [0.556, 8.957, 7.714], [9.126, 4.045, 8.52], [0.051, 2.533, 4.06], [9.342, 4.099, 2.046], [6.932, 7.627, 3.26], [7.012, 5.748, 7.599], [9.449, 5.66, 4.464], [4.681, 5.804, 2.332], [7.565, 0.831, 9.459], [2.771, 1.239, 5.639], [9.722, 6.923, 2.207], [10.608, 3.285, 10.68], [0.742, 5.271, 2.476], [2.811, 3.726, 6.771], [8.345, 3.928, 5.818], [1.122, 8.875, 5.108], [5.053, 2.134, 3.896], [6.414, 7.89, 5.703], [8.093, 2.399, 3.764], [5.075, 3.234, 1.108], [7.773, 1.76, 6.944], [5.345, 3.263, 6.855], [6.195, 10.323, 3.532], [5.114, 0.563, 6.459], [4.414, 0.851, 0.808], [9.991, 10.265, 9.823], [8.856, 0.14, 4.398], [6.279, 4.945, 4.184], [6.505, 9.253, 8.603], [4.295, 8.326, 2.64], [2.942, 7.347, 7.806], [8.06, 9.633, 6.565], [10.449, 0.501, 6.704], [2.495, 6.1, 0.681], [6.742, 3.713, 9.747], [10.297, 1.112, 1.854], [6.748, 0.223, 1.032], [2.294, 6.917, 3.624], [2.237, 3.244, 1.492], [6.539, 8.493, 0.551], [4.732, 6.064, 9.856], [0.735, 5.502, 8.123], [8.559, 7.952, 9.419], [10.777, 3.288, 6.589], [1.541, 0.13, 10.556]], "Zr": [[8.628, 4.157, 0.047], [7.589, 9.162, 4.515], [0.276, 3.081, 1.98], [3.243, 7.348, 9.951], [7.956, 9.787, 10.295]]}}, "structure_relaxed_by_dft": {"cubic_cell_side_angstrom": 10.765, "positions_angstrom": {"Hf": [[0.736, 0.242, 8.54], [9.633, 5.307, 6.369], [10.099, 9.355, 6.095], [5.505, 5.089, 0.618], [9.162, 1.937, 5.46], [4.538, 0.204, 4.616], [2.512, 8.995, 3.379], [10.386, 7.363, 8.81], [2.44, 5.713, 6.623], [3.729, 2.126, 2.375], [2.587, 9.008, 6.69], [0.132, 7.007, 3.846], [0.06, 10.056, 0.966], [0.549, 6.708, 0.935], [7.18, 3.683, 7.689], [8.283, 0.802, 2.329], [1.587, 2.767, 5.313], [5.16, 9.652, 1.493], [0.338, 3.632, 8.723], [7.914, 7.407, 1.544], [3.604, 1.822, 7.504], [6.563, 0.284, 7.763], [7.463, 7.7, 7.497], [4.739, 3.956, 5.093], [2.748, 5.22, 2.639], [5.078, 7.108, 4.24], [6.127, 1.85, 10.673], [3.425, 0.069, 9.972], [8.008, 4.447, 3.514]], "N": [[8.857, 9.542, 1.442], [1.646, 2.11, 8.437], [2.892, 3.606, 3.976], [3.199, 0.17, 2.985], [2.767, 10.524, 8.001], [4.021, 5.868, 5.444], [0.902, 8.531, 2.098], [7.378, 5.407, 1.273], [9.47, 7.365, 6.924], [3.903, 9.007, 5.14], [3.929, 9.056, 10.681], [4.97, 1.281, 9.007]], "O": [[1.107, 7.903, 10.106], [0.794, 5.862, 5.516], [9.466, 8.389, 4.404], [7.963, 2.331, 0.89], [9.974, 5.959, 10.371], [0.582, 9.017, 7.7], [9.08, 3.78, 8.63], [0.048, 2.477, 4.068], [9.386, 4.077, 2.042], [6.958, 7.611, 3.226], [7.484, 5.652, 7.432], [9.32, 5.683, 4.428], [4.655, 5.777, 2.304], [7.564, 0.816, 9.438], [2.797, 1.244, 5.632], [9.692, 6.885, 2.182], [10.658, 3.281, 10.686], [0.737, 5.273, 2.492], [2.811, 3.766, 6.743], [8.268, 3.859, 5.75], [1.15, 8.902, 5.108], [5.04, 2.158, 3.933], [6.444, 7.81, 5.679], [8.06, 2.423, 3.678], [5.085, 3.201, 1.143], [7.754, 1.757, 6.942], [5.326, 3.299, 6.919], [6.217, 10.336, 3.513], [5.111, 0.607, 6.47], [4.432, 0.838, 0.826], [9.974, 10.154, 9.78], [8.826, 0.153, 4.376], [6.208, 5.011, 4.217], [6.484, 9.213, 8.564], [4.323, 8.29, 2.668], [2.893, 7.337, 7.81], [8.029, 9.633, 6.543], [10.428, 0.568, 6.671], [2.472, 6.036, 0.637], [6.689, 3.764, 9.775], [10.299, 1.05, 1.851], [6.755, 0.2, 1.026], [2.305, 6.899, 3.646], [2.259, 3.234, 1.518], [6.512, 8.457, 0.546], [4.798, 6.128, 9.849], [0.643, 5.571, 8.111], [8.512, 7.886, 9.398], [10.69, 3.402, 6.554], [1.51, 0.205, 10.524]], "Zr": [[8.645, 4.104, 0.068], [7.58, 9.139, 4.494], [0.291, 3.02, 1.975], [3.24, 7.332, 9.948], [7.939, 9.745, 10.271]]}}, "run_times": ["melt and quench on the learned potential PET-MAD-S 1.6 (with VASP's single points, to correct its pressure), 6 runs (96 to 104 atoms): 6,349 to 11,023 s each on 4 vCPUs (AMD EPYC).", "r²SCAN+rVV10 relaxation in VASP, 6 runs (96 to 104 atoms): 340 to 1,655 s each on 16 vCPUs (AMD EPYC, Intel Xeon).", "r²SCAN response to a field in VASP, 4 runs (96 to 104 atoms): 1,738 to 2,357 s each on 16 vCPUs (AMD EPYC).", "r²SCAN+rVV10 force constants in VASP, 4 runs (96 to 104 atoms): 607 to 837 s each on 16 vCPUs (AMD EPYC).", "r²SCAN+rVV10 elastic constants in VASP, 6 runs (96 to 104 atoms): 783 to 1,286 s each on 16 vCPUs (AMD EPYC, Intel Xeon).", "HSE06 levels in VASP, 4 runs (96 to 104 atoms): 157 to 359 s each on 16 vCPUs (AMD EPYC, Intel Xeon).", "r²SCAN optical spectrum in VASP, 4 runs (96 to 104 atoms): 561 to 1,000 s each on 16 vCPUs (AMD EPYC, Intel Xeon)."]}